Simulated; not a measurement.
{"formula": "P2TeS8", "space_group": "C2/m", "property": "relaxed structure and formation energy", "method": {"name": "r²SCAN+rVV10", "program": "dft", "known_error": "On layered crystals in our tests, it missed measured formation enthalpies by 0.08 eV per atom and volumes by 1.9% on average. Its competing phases and elements may have used any of our builds. Put on one zero, their energies agreed within 0.13 meV per atom in nine of ten, but about one magnetic run in fifty ended in another state."}, "notes": ["A learned potential took the relaxation's first steps, and DFT finished it. No distortion of lower symmetry was looked for, except any that an order of spins or orbitals brings, so the crystal may be unstable against one.", "The values with spin–orbit coupling rest on a further run, with no atom moved. All the others leave it out.", "The hull is built from a list of measured and predicted phases of these elements, in the same method. Most of those were relaxed by a learned potential and then loosely by DFT, which in a few left the potential's cell as it was.", "A label such as S1 counts that element's sites, in the structure's order.", "Our list of phases has no other structure of this formula, so none was compared.", "Without spin–orbit coupling, a narrow gap in r²SCAN+rVV10 of a compound of Sb, Te, Hg or Tl can be too wide as well as too narrow."], "values": {"formation_energy_eV_per_atom": -0.056, "energy_above_hull_meV_per_atom": 87, "cohesive_energy_eV_per_atom": 3.17, "band_gap_eV": 1.04, "gap_is_direct": true, "least_direct_gap_eV": 1.04, "density_g_per_cm3": 2.56, "volume_Å3_per_atom": 26.31, "magnetic_order": "none", "formation_energy_with_spin_orbit_eV_per_atom": -0.052, "band_gap_with_spin_orbit_eV": 0.99, "least_direct_gap_with_spin_orbit_eV": 0.99, "dimensions_of_bonding": 2, "is_polar": false, "nearest_neighbours_Å": {"P–S": 2.02, "S–S": 2.12, "Te–S": 2.67}, "neighbours": {"P": "4 S (2 at 2.02, 1 at 2.04 and 1 at 2.12 Å)", "Te": "6 S (2 at 2.67 and 4 at 2.68 Å) [TeS₆ octahedron, angles 75 to 105°]", "S1": "1 P at 2.04 Å and 1 Te at 2.67 Å (P–S–Te 121°)", "S2": "1 S at 2.12 Å and 1 P at 2.12 Å (S–S–P 105°)", "S3": "1 P at 2.02 Å and 1 Te at 2.68 Å (P–S–Te 88°)"}, "lowest_mixture_of_other_formulas": [{"formula": "P2S7", "space_group": "P-1", "share_of_atoms": 0.818, "formation_energy_eV_per_atom": -0.174, "structure_is_from": "the Materials Project"}, {"formula": "S", "share_of_atoms": 0.091}, {"formula": "Te", "share_of_atoms": 0.091}], "energy_above_that_mixture_meV_per_atom": 87}, "structure": {"cell": {"a": 9.476, "b": 10.61, "c": 6.065, "beta": 108.35}, "sites": [["P", "4i", 0.2344, 0, 0.6961], ["Te", "2a", 0, 0, 0], ["S", "4i", 0.2465, 0, 0.3669], ["S", "4i", 0.4704, 0, 0.8163], ["S", "8j", 0.1445, 0.1547, 0.7939]], "relaxed_in": "r²SCAN+rVV10", "before_relaxation": {"source": "a calculated one from the Alexandria database", "space_group": "C2/m", "cell": {"a": 9.688, "b": 12.624, "c": 6.1, "beta": 108.55}, "sites": [["P", "4i", 0.2383, 0, 0.71], ["Te", "2a", 0, 0, 0], ["S", "4i", 0.2418, 0, 0.3763], ["S", "4i", 0.4687, 0, 0.8162], ["S", "8j", 0.1539, 0.1307, 0.8167]]}}, "notes_on_the_results": {"notes": ["Through its 4 S, P shares an edge with 1 Te, and a corner with 1 Te. Through its 6 S, Te shares edges with 2 P, and corners with 2 P.", "The strongest bonds, judged by their lengths, form layers, and the shortest contact between those is S–S at 3.35 Å.", "The formation energy is relative to black P (measured enthalpies usually start from red P or else from white P, which lies higher), trigonal Te and orthorhombic S₈.", "No moments survive from a start with parallel spins.", "The band gap is direct, at the zone-boundary point k = (1, 0, −0.5). The valence bands are as high at the zone-boundary point k = (0, 0, 0.5), to within 0.01 eV. Here k is in the reciprocal axes of the conventional cell."]}, "run_times": {"relaxation_and_ground_state": ["The learned potential PET-MAD, first guess at the structure, which DFT may not use (11 atoms): 14 s on 4 vCPUs (Intel Xeon).", "r²SCAN+rVV10 single point, 2 runs (11 atoms): 9 s (24 k-points) and 12 s (36 k-points, spin-polarised) on 4 vCPUs (AMD EPYC).", "r²SCAN+rVV10 relaxation, 3 runs (11 atoms): from 8 s (36 k-points, 2 steps) to 11 s (144 k-points, 2 steps) on 16 vCPUs (AMD EPYC), summing to 30 s.", "r²SCAN+rVV10 single point with band energies (11 atoms, 36 k-points, bands at 93 k-points): 9 s on 16 vCPUs (AMD EPYC).", "r²SCAN+rVV10 single point with band energies (11 atoms, 36 k-points, bands at 21 k-points): 13 s on 4 vCPUs (AMD EPYC).", "r²SCAN+rVV10+SOC single point with band energies (11 atoms, 24 k-points, bands at 11 k-points): 7 s on 16 vCPUs (AMD EPYC).", "Together these used 15 vCPU-minutes."]}}